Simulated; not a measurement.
{"formula": "KPO3", "space_group": "P2_1/c", "property": "effective masses", "method": {"name": "r²SCAN without spin–orbit coupling or phonons, as the bare bands' conductivity masses, averaged over each edge's carriers at 300 K", "program": "The DFT code and BoltzTraP2 26.3.1", "known_error": "We have no test on bands as narrow as its holes', whose masses depend strongly on the functional, and whose real carriers often hop as small polarons, while in our tests the electrons' masses of 12 semiconductors were 8% off HSE06's."}, "notes": ["A carrier's mass is the harmonic mean over directions.", "The distance to the next band is the least at one k-point, among the states within 0.1 eV of the edge.", "A density-of-states mass gives the effective density of states at 300 K, and can lie under the conductivity mass where a band isn't parabolic.", "Values are capped at 50 mₑ. A heavier mass is only rough, and the interpolation's noise can make it far too light.", "The remaining notes are on the crystal's structure and ground state.", "The gap in r²SCAN is typically 20 to 30% too narrow, by our tests."], "structure": {"cell": {"a": 11.297, "b": 4.558, "c": 14.083, "beta": 116.81}, "sites": [["K", "4e", 0.0663, 0.2099, 0.3599], ["K", "4e", 0.3942, 0.7384, 0.0657], ["P", "4e", 0.2153, 0.1886, 0.1629], ["P", "4e", 0.3117, 0.6863, 0.3088], ["O", "4e", 0.0818, 0.212, 0.1585], ["O", "4e", 0.1997, 0.7072, 0.3369], ["O", "4e", 0.2367, 0.2395, 0.569], ["O", "4e", 0.2757, 0.6373, 0.6991], ["O", "4e", 0.3228, 0.1368, 0.767], ["O", "4e", 0.4477, 0.7401, 0.8908]], "relaxed_in": "r²SCAN", "starting_structure": "a calculated one from the Materials Project"}, "values": {"electron_mass_mₑ": 0.56, "electron_masses_by_direction_mₑ": {"at 8° from a": 0.59, "across that direction": 0.54}, "electron_density_of_states_mass_mₑ": 0.55, "effective_density_of_conduction_states_at_300_K_per_cm3": 1e+19, "conduction_bottom_at": "Γ", "distance_to_the_next_conduction_band_eV": 0.82, "hole_mass_mₑ": 30, "hole_masses_by_direction_mₑ": {"along b": 15, "along a": 39, "normal to the ab plane": "over 50"}, "hole_density_of_states_mass_mₑ": 17, "effective_density_of_valence_states_at_300_K_per_cm3": 1.7e+21, "valence_top_at": "Γ", "distance_to_the_next_valence_band_eV": 0.0}, "ground_state": {"method": "r²SCAN", "program": "dft", "energy_above_hull_meV_per_atom": 0, "magnetic_order": "none"}, "notes_on_the_results": {"notes": ["Holes, whose edge lies at Γ: 14.7 mₑ along b, 39.4 along a and 170 normal to the ab plane, with a harmonic mean of 30.2. Their density-of-states mass, with all bands and valleys, is 16.6 mₑ. At the edge's own wavevector, the next band lies 0.01 eV lower. Among the states within 0.1 eV of the edge, that vertical distance falls to zero."]}, "run_times": {"this_property": ["r²SCAN single point with band energies, 6 runs (40 atoms, 18 k-points): from 12 s (bands at 12 k-points) to 2.0 min (bands at 320 k-points) on 16 vCPUs (AMD EPYC), summing to 6.2 min.", "BoltzTraP2, band interpolation and Boltzmann transport (40 atoms, 12 bands, 380 irreducible k-points): 18 s on 4 vCPUs (Intel Xeon).", "Together these used 1.7 vCPU-hours."]}}